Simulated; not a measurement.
{"formula": "InTi4Se8", "space_group": "F-43m", "property": "band gap and magnetic moments under pressure", "method": {"name": "r²SCAN, from cells of slightly less and more volume with the shape and atoms relaxed, at 0 K", "program": "dft", "known_error": "In our tests of r²SCAN on nine mostly stiff crystals without moments, the gap's dE/d ln V was on average 1.0 eV from the measured one and its dE/dP 7 meV per GPa, though a soft crystal's error per GPa can be many times that, and those tests say nothing of a magnet's slopes."}, "notes": ["The remaining notes are on the crystal's structure and ground state.", "r²SCAN can choose the wrong magnetic order, or give one to a crystal that really has none."], "caution": "Some of these results are doubtful; see the notes after them.", "structure": {"cell": {"a": 10.669}, "sites": [["In", "4a", 0, 0, 0], ["Ti", "16e", 0.3904, 0.3904, 0.3904], ["Se", "16e", 0.1392, 0.1392, 0.1392], ["Se", "16e", 0.6249, 0.6249, 0.6249]], "relaxed_in": "r²SCAN", "starting_structure": "a calculated one from the Alexandria database"}, "values": {"gap_slope_with_pressure_meV_per_GPa": 4.0, "gap_slope_with_log_volume_eV": -0.22, "least_direct_gap_slope_with_log_volume_eV": -0.17, "log_moment_slope_with_log_volume": 0.43, "hydrostatic_bulk_modulus_GPa": 54.9}, "ground_state": {"method": "r²SCAN", "program": "dft", "energy_above_hull_meV_per_atom": 6, "band_gap_eV": 0.09, "magnetic_order": "antiferromagnetic"}, "notes_on_the_results": {"notes": ["With 1% less and more volume (steps of 0.01 in ln V), and the shape and atoms relaxed, in the same magnetic order, the pressure changes by +0.56 and −0.54 GPa, which is a bulk modulus of 54.9 GPa.", "The r²SCAN gap changes by +2 meV when squeezed and by −3 meV when stretched, so dE/d ln V is −0.22 eV and dE/dP is 4.0 meV per GPa.", "The least direct gap changes by +2 meV when squeezed and by −2 meV when stretched, so its dE/d ln V is −0.17 eV and its dE/dP is 3.0 meV per GPa.", "The integral of the spin density's size, which is 0.27 μB per atom, changes by −0.44% when squeezed and by +0.43% when stretched, so d ln m/d ln V is 0.43.", "Its elastic constants didn't settle whether the structure is mechanically stable, and these results are for it with its symmetry kept.", "A slope of under 1 eV in the volume is within the method's error, so even its sign is unsure.", "The remaining notes are on the crystal's structure and ground state.", "Calculated moments can open a gap as narrow as this crystal's in one that is really a metal, as r²SCAN's do in TaSe₂, though a real gap may also be wider."]}, "run_times": {"this_property": ["r²SCAN relaxation in a fixed cell, 5 runs (26 atoms, 64 k-points, spin-polarised): from 40 s (1 step) to 1.7 min (5 steps) on 16 vCPUs (Intel Xeon), summing to 6.3 min.", "r²SCAN single point with band energies, 3 runs (26 atoms, 64 k-points, spin-polarised): from 1.9 min (bands at 61 k-points) to 2.8 min (bands at 66 k-points) on 16 vCPUs (Intel Xeon), summing to 6.9 min.", "Together these used 3.5 vCPU-hours."]}}